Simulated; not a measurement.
{"formula": "BiI2F", "space_group": "Immm", "property": "refractive index and optical absorption", "method": {"name": "r²SCAN+rVV10 by independent particles, moved to HSE06's gap, without excitons, local fields, phonons or spin–orbit coupling", "program": "dft", "known_error": "In our tests on 54 crystals with direct gaps over 1.2 eV, it missed the refractive index measured below the gap by 3% on average, while Abbe numbers were about a quarter too high, and absorption near the edge was often only half the measured."}, "notes": ["Local fields would lower the index and the absorption most for light polarised perpendicular to its layers. In our tests on four layered semiconductors, that index less the one within the layers was 0.2 to 0.6 too high, so a large birefringence may be half the real one, and a small one many times too small or of the wrong sign. If p, d or f levels of Bi and I form a band edge, spin–orbit coupling mixes them, which can shrink the spread between polarisations.", "The onsets share the error of HSE06's gap. In our tests on 56 compounds of Tl, Pb or Bi, HSE06 without spin–orbit coupling missed the measured gap by 0.5 eV on average, and was usually too wide.", "Coordinates of k are in the reciprocal axes of the conventional cell.", "The remaining notes are on the crystal's structure and ground state.", "Without spin–orbit coupling, the gap in r²SCAN+rVV10 of a compound of Pb, Bi or Po can be far wider than the real one, as it is in PbTe and Bi₂Te₃.", "With spin–orbit coupling a gap in r²SCAN+rVV10 is usually too narrow, so it needn't be nearer the real one than the gap without."], "caution": "Some of these results are doubtful; see the notes after them.", "structure": {"cell": {"a": 4.351, "b": 4.523, "c": 14.307}, "sites": [["Bi", "2a", 0, 0, 0], ["I", "4j", 0.5, 0, 0.1532], ["F", "2d", 0.5, 0, 0.5]], "relaxed_in": "r²SCAN+rVV10", "starting_structure": "a calculated one from the Alexandria database"}, "values": {"refractive_index_at_long_wavelengths": 2.43, "electronic_permittivity": 5.92, "refractive_index_at_589_nm": 2.67, "refractive_index_at_589_nm_by_polarisation": {"along a": 3.04, "along b": 1.95, "along c": 2.9}, "birefringence_at_long_wavelengths": 0.82, "birefringence_at_589_nm": 1.094, "abbe_number": 7.3, "onset_of_direct_absorption_at_1_per_μm_eV": 3.15, "onset_above_band_gap_eV": 0.13, "onset_of_direct_absorption_at_10_per_μm_eV": 3.35, "direct_absorption_at_589_nm_per_μm": 0, "efficiency_of_an_ideal_solar_cell_0.5_μm_thick_by_direct_absorption_percent": 2.9}, "ground_state": {"method": "r²SCAN+rVV10", "program": "dft", "energy_above_hull_meV_per_atom": 74, "magnetic_order": "none"}, "notes_on_the_results": {"notes": ["Every transition is moved up by 0.40 eV, which makes the least direct gap 3.13 eV, as in HSE06. The band gap in HSE06 is 3.02 eV, and without phonons nothing is absorbed between the two.", "The transition across r²SCAN+rVV10's least direct gap, at the zone-boundary point k = (0, 0.5, 0.5), is allowed: its Kane energy 2|p|²/m is 1.73 eV, as a mean over polarisations (0.00 along a, 0.01 along b and 5.2 along c).", "Some polarisation reaches 1 per μm at 3.13 eV, and at 3.37 eV all of them do, a spread of 0.24 eV. By axis, it is first reached at 3.31 eV along a, 3.37 eV along b and 3.13 eV along c.", "Up to 10 eV, the mean ε₂, smoothed by 0.1 eV, has peaks of 14 at 3.8 eV, 15 at 4.3 eV, 2.3 at 6.6 eV and 4.1 at 8.8 eV.", "Sunlight (AM1.5G) offers 1.7 mA/cm² above the band gap of 3.02 eV, of which a film 500 nm thick on a mirror, with no reflection at its front, absorbs 1.2 by direct transitions. With only the radiative loss of a perfect absorber with that gap, a film's efficiency would be 2.9%.", "Spin–orbit coupling, which is left out, narrows the least direct gap by 1.05 eV, and may move the onsets by as much. The absorption at 589 nm could then be much stronger. The Abbe number would be lower, with the edge so near to blue light. A solar cell's efficiency could be far from this one."]}, "run_times": {"this_property": ["HSE06 single point with band energies (4 atoms, 64 k-points, bands at 9 k-points): 14 s on 16 vCPUs (Intel Xeon).", "r²SCAN+rVV10 single point with independent-particle optics (4 atoms, 144 k-points, 53 bands, k·p interpolation between the k-points): 43 s on 4 vCPUs (Intel Xeon).", "r²SCAN+rVV10 single point with independent-particle optics (4 atoms, 144 k-points, 1 k-point for the optics, 11 empty bands): 21 s on 4 vCPUs (Intel Xeon).", "Together these used 8.0 vCPU-minutes."]}}